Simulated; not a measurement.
{"series": "on bare GaAs(110): M(NMe₂)₄ dissociates at its bond to NMe₂", "what_changes": "the central atom M", "about": "These values are gathered from the members' own records, and the series may have further members that aren't given here. A pair of members is compared in the methods that have both. The methods disagree on it if two put it in opposite orders, each by more than any stated margin, and it's otherwise too close to tell if one is within that margin. Signs are counted likewise. A percentage is null where the mean size is within the margin. Agreement between methods doesn't show that they're right.", "quantities": [{"quantity": "the adsorption energy, in eV", "methods_and_checks": ["Plane-wave PAW DFT on slabs in the DFT code, with no zero-point terms. A learned potential proposed the structures, r²SCAN+rVV10 converged them, and any other method is a single point on those. This sort of step missed our check against measurements. Against 2 measured activation energies of water's and methanol's sticking on Si(001), with zero-point terms added, r²SCAN+rVV10 was off by 0.45 eV on average (123% of their mean size), and too low in each. On the same structures the error was 0.27 eV (74%) in HSE06-D3(BJ), 0.33 eV (92%) in rev-vdW-DF2, 0.15 eV (40%) in RPBE. An apparent activation energy of sticking is only a rough measure of the saddle's energy from the gas. No precursor was checked. RPBE has no dispersion term, so can put a state that dispersion binds, as it does a large adsorbed molecule, far too high. The methods' agreement is therefore also counted without it."], "members": [{"member": "Hf", "note": "Its own record lists a doubt.", "r²SCAN+rVV10": -2.05, "HSE06-D3(BJ)": -2.27, "rev-vdW-DF2": -1.46, "RPBE": 0.86, "ωB97M-V": -2.22}, {"member": "Ti", "note": "Its own record lists a doubt. Its path starts with one bond already parted, for which no saddle was located.", "r²SCAN+rVV10": -1.6, "HSE06-D3(BJ)": -1.76, "rev-vdW-DF2": -1.06, "RPBE": 1.26}], "agreement": {"margin": 0.03, "all methods but RPBE": {"on_each_member's_sign": {"agree": 2, "disagree": 0}, "on_each_pair's_order": {"agree": 1, "disagree": 0}}, "all methods": {"on_each_member's_sign": {"agree": 0, "disagree": 2}, "on_each_pair's_order": {"agree": 1, "disagree": 0}}, "HSE06-D3(BJ) against r²SCAN+rVV10": {"on_each_member's_sign": {"agree": 2, "disagree": 0}, "on_each_pair's_order": {"agree": 1, "disagree": 0}, "mean_difference": -0.19, "mean_absolute_difference_as_percent_of_the_mean_size": 10.4, "mean_absolute_difference_in_changes_between_members_as_percent_of_their_mean_size": 13.3}, "rev-vdW-DF2 against r²SCAN+rVV10": {"on_each_member's_sign": {"agree": 2, "disagree": 0}, "on_each_pair's_order": {"agree": 1, "disagree": 0}, "mean_difference": 0.565, "mean_absolute_difference_as_percent_of_the_mean_size": 31.0, "mean_absolute_difference_in_changes_between_members_as_percent_of_their_mean_size": 11.1}, "RPBE against r²SCAN+rVV10": {"on_each_member's_sign": {"agree": 0, "disagree": 2}, "on_each_pair's_order": {"agree": 1, "disagree": 0}, "mean_difference": 2.88, "mean_absolute_difference_as_percent_of_the_mean_size": 158.1, "mean_absolute_difference_in_changes_between_members_as_percent_of_their_mean_size": 11.1}}}, {"quantity": "the reaction energy, in eV", "methods_and_checks": ["Plane-wave PAW DFT on slabs in the DFT code, with no zero-point terms. A learned potential proposed the structures, r²SCAN+rVV10 converged them, and any other method is a single point on those. This sort of step missed our check against measurements. Against 2 measured activation energies of water's and methanol's sticking on Si(001), with zero-point terms added, r²SCAN+rVV10 was off by 0.45 eV on average (123% of their mean size), and too low in each. On the same structures the error was 0.27 eV (74%) in HSE06-D3(BJ), 0.33 eV (92%) in rev-vdW-DF2, 0.15 eV (40%) in RPBE. An apparent activation energy of sticking is only a rough measure of the saddle's energy from the gas. No precursor was checked. RPBE has no dispersion term, so can put a state that dispersion binds, as it does a large adsorbed molecule, far too high. The methods' agreement is therefore also counted without it."], "members": [{"member": "Hf", "note": "Its own record lists a doubt. In RPBE another of its products lies lower.", "r²SCAN+rVV10": -1.67, "HSE06-D3(BJ)": -1.99, "rev-vdW-DF2": -1.16, "RPBE": 1.07, "ωB97M-V": -1.8}, {"member": "Ti", "note": "Its own record lists a doubt.", "r²SCAN+rVV10": -1.36, "HSE06-D3(BJ)": -1.66, "rev-vdW-DF2": -0.88, "RPBE": 1.3}], "agreement": {"margin": 0.03, "all methods but RPBE": {"on_each_member's_sign": {"agree": 2, "disagree": 0}, "on_each_pair's_order": {"agree": 1, "disagree": 0}}, "all methods": {"on_each_member's_sign": {"agree": 0, "disagree": 2}, "on_each_pair's_order": {"agree": 1, "disagree": 0}}, "HSE06-D3(BJ) against r²SCAN+rVV10": {"on_each_member's_sign": {"agree": 2, "disagree": 0}, "on_each_pair's_order": {"agree": 1, "disagree": 0}, "mean_difference": -0.31, "mean_absolute_difference_as_percent_of_the_mean_size": 20.5, "mean_absolute_difference_in_changes_between_members_as_percent_of_their_mean_size": 6.5}, "rev-vdW-DF2 against r²SCAN+rVV10": {"on_each_member's_sign": {"agree": 2, "disagree": 0}, "on_each_pair's_order": {"agree": 1, "disagree": 0}, "mean_difference": 0.495, "mean_absolute_difference_as_percent_of_the_mean_size": 32.7, "mean_absolute_difference_in_changes_between_members_as_percent_of_their_mean_size": 9.7}, "RPBE against r²SCAN+rVV10": {"on_each_member's_sign": {"agree": 0, "disagree": 2}, "on_each_pair's_order": {"agree": 1, "disagree": 0}, "mean_difference": 2.7, "mean_absolute_difference_as_percent_of_the_mean_size": 178.2, "mean_absolute_difference_in_changes_between_members_as_percent_of_their_mean_size": 25.8}}}]}